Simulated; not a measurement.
{"formula": "GaAl4", "space_group": "R-3m", "property": "electric field gradients and quadrupole couplings", "method": {"name": "r²SCAN", "program": "dft", "known_error": "In our tests on 74 crystals, 83 quadrupole couplings of various elements lay typically 10% from the measured ones, and within 25% four times in five, though small ones can be far off."}, "notes": ["The gradients are for atoms at rest. Vzz is the tensor's principal value of largest size. A coupling is the size of eQVzz/h, for the isotope's tabulated quadrupole moment Q (Stone, IAEA, INDC(NDS)-0833, 2021). A site's number counts its element's sites in the structure's order."], "caution": "Some of these results are doubtful; see the notes after them.", "values": {"sites": {"Ga": {"Vzz_1e21_V_per_m2": -3.12, "asymmetry": 0.0, "isotope": "69Ga", "quadrupole_coupling_size_MHz": 12.9, "highest_NQR_line_MHz": 6.45}, "Al1": {"Vzz_1e21_V_per_m2": -0.02}, "Al2": {"Vzz_1e21_V_per_m2": 0.36, "asymmetry": 0.0, "Vzz_axis": "along c", "isotope": "27Al", "quadrupole_coupling_size_MHz": 1.27, "highest_NQR_line_MHz": 0.381}}}, "structure": {"cell": {"a": 2.846, "c": 34.535}, "sites": [["Ga", "3a", 0, 0, 0], ["Al", "6c", 0, 0, 0.2], ["Al", "6c", 0, 0, 0.4003]], "relaxed_in": "r²SCAN", "starting_structure": "a calculated one from the Alexandria database"}, "ground_state": {"method": "r²SCAN", "program": "dft", "energy_above_hull_meV_per_atom": 36, "magnetic_order": "none"}, "notes_on_the_results": {"notes": ["By Löwdin's projections, Al1's p orbital along the axis of Vzz holds 0.68 electrons, and the two across it 0.68 each on average; Al2's p orbital along the axis of Vzz holds 0.64 electrons, and the two across it 0.67 each on average. These counts move charge from anions to cations, so they compare only between sites with like neighbours, and to about 0.03 electron. In our tests an imbalance of under 0.2 electron followed the gradient poorly.", "At Ga, a coarser mesh of k-points may change the gradient by up to a quarter, or by 0.04 × 10²¹ V/m² where it is small.", "At Al1 the asymmetry comes out as 0.00, with Vzz along c, and 27Al's coupling and highest NQR line as 0.063 and 0.019 MHz. Only Vzz is given as a value, and it shows only that the gradient is near zero, since in a metal so small a one may be mostly the k-mesh's noise."]}, "run_times": {"this_property": ["r²SCAN single point with electric field gradients (5 atoms, 5,400 k-points): 6 s on 16 vCPUs (AMD EPYC).", "r²SCAN single point with electric field gradients (5 atoms, 2,704 k-points): 8 s on 4 vCPUs (AMD EPYC).", "r²SCAN single point (5 atoms, 1,323 k-points): 5 s on 4 vCPUs (AMD EPYC).", "Together these used 2.5 vCPU-minutes."]}}